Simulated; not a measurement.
{"formula": "Mg30CoMnO32", "space_group": "P4/mmm", "property": "relaxed structure and formation energy", "method": {"name": "r²SCAN+U (U = 2.3 eV on Co and 1.7 eV on Mn)", "program": "dft", "known_error": "On oxides and halides with a U in our tests, it missed measured formation enthalpies by 0.03 eV per atom and volumes by 1% on average. Its competing phases and elements may have used any of our builds. Put on one zero, their energies agreed within 0.13 meV per atom in nine of ten, but about one magnetic run in fifty ended in another state."}, "notes": ["A learned potential took the relaxation's first steps, and DFT finished it. No distortion of lower symmetry was looked for, except any that an order of spins or orbitals brings, so the crystal may be unstable against one.", "The hull is built from a list of measured and predicted phases of these elements, in the same method. Most of those were relaxed by a learned potential and then loosely by DFT, which in a few left the potential's cell as it was.", "The energies of the metals with a U, and of O₂, F₂ and Cl₂, each have a shift that is fitted to measured formation enthalpies.", "A label such as Mg1 counts that element's sites, in the structure's order.", "The formation energy is relative to hcp Mg, Co's fitted energy, Mn's fitted energy and O₂'s fitted energy.", "In our tests on oxides, the gap in r²SCAN with a U missed measured ones by 0.5 eV on average, and was about as often too wide as too narrow.", "r²SCAN+U can choose the wrong magnetic order, or give one to a crystal that really has none."], "caution": "Some of these results are doubtful; see the notes after them.", "values": {"formation_energy_eV_per_atom": -2.953, "energy_above_hull_meV_per_atom": 4, "band_gap_eV": 2.58, "density_g_per_cm3": 3.75, "volume_Å3_per_atom": 9.36, "magnetic_order": "ferrimagnetic", "kind_of_order_is_decided_in_this_method": false, "net_moment_μB_per_formula_unit": 2.0, "dimensions_of_bonding": 3, "is_polar": false, "nearest_neighbours_Å": {"Mg–O": 2.05, "Co–O": 2.07, "Mn–O": 2.14}, "neighbours": {"Mg1, Mg2, Mg3, Mg4, Mg5, Mg6, Mg7 and Mg8": "6 O at 2.05 to 2.12 Å [MgO₆ octahedron]", "Co": "6 O (2 at 2.07 and 4 at 2.14 Å) [CoO₆ octahedron]", "Mn": "6 O (2 at 2.14 and 4 at 2.16 Å) [MnO₆ octahedron]", "O1, O3, O4, O5 and O8": "6 Mg at 2.10 to 2.12 Å", "O2": "1 Co at 2.07 Å, 4 Mg at 2.12 Å and 1 Mn at 2.14 Å", "O6": "5 Mg (1 at 2.07, 2 at 2.10 and 2 at 2.11 Å) and 1 Co at 2.14 Å", "O7": "5 Mg (1 at 2.05 and 4 at 2.12 Å) and 1 Mn at 2.16 Å"}, "shortest_distances_of_other_pairs_Å": {"Mg–Mg": 2.97, "Mg–Co": 2.98, "Mg–Mn": 2.99}, "lowest_mixture_of_other_formulas": [{"formula": "MgO", "space_group": "Fm-3m", "share_of_atoms": 0.875, "formation_energy_eV_per_atom": -3.047, "structure_is_from": "the Materials Project"}, {"formula": "Mg3CoO4", "space_group": "Pm-3m", "share_of_atoms": 0.083, "formation_energy_eV_per_atom": -2.597, "structure_is_from": "the Materials Project"}, {"formula": "Mn3O4", "space_group": "I4_1/amd", "share_of_atoms": 0.036, "formation_energy_eV_per_atom": -2.061}, {"formula": "Co", "share_of_atoms": 0.005}], "energy_above_that_mixture_meV_per_atom": 4}, "structure": {"cell": {"a": 8.432, "c": 8.429}, "sites": [["Mg", "1a", 0, 0, 0], ["Mg", "1b", 0, 0, 0.5], ["Mg", "2e", 0, 0.5, 0.5], ["Mg", "2f", 0, 0.5, 0], ["Mg", "4j", 0.2502, 0.2502, 0], ["Mg", "4k", 0.2491, 0.2491, 0.5], ["Mg", "8s", 0.25, 0, 0.2498], ["Mg", "8t", 0.2489, 0.5, 0.2489], ["Co", "1c", 0.5, 0.5, 0], ["Mn", "1d", 0.5, 0.5, 0.5], ["O", "2g", 0, 0, 0.2499], ["O", "2h", 0.5, 0.5, 0.2461], ["O", "4i", 0, 0.5, 0.2494], ["O", "4l", 0.2495, 0, 0], ["O", "4m", 0.2491, 0, 0.5], ["O", "4n", 0.2459, 0.5, 0], ["O", "4o", 0.2436, 0.5, 0.5], ["O", "8r", 0.2504, 0.2504, 0.25]], "relaxed_in": "r²SCAN+U (U = 2.3 eV on Co and 1.7 eV on Mn)", "before_relaxation": {"source": "a calculated one from the Materials Project", "space_group": "P4/mmm", "cell": {"a": 8.527, "c": 8.543}, "sites": [["Mg", "1a", 0, 0, 0], ["Mg", "1b", 0, 0, 0.5], ["Mg", "2e", 0, 0.5, 0.5], ["Mg", "2f", 0, 0.5, 0], ["Mg", "4j", 0.25, 0.25, 0], ["Mg", "4k", 0.2493, 0.2493, 0.5], ["Mg", "8s", 0.2504, 0, 0.2502], ["Mg", "8t", 0.2503, 0.5, 0.2492], ["Co", "1c", 0.5, 0.5, 0], ["Mn", "1d", 0.5, 0.5, 0.5], ["O", "2g", 0, 0, 0.2498], ["O", "2h", 0.5, 0.5, 0.249], ["O", "4i", 0, 0.5, 0.249], ["O", "4l", 0.2502, 0, 0], ["O", "4m", 0.2493, 0, 0.5], ["O", "4n", 0.2488, 0.5, 0], ["O", "4o", 0.2427, 0.5, 0.5], ["O", "8r", 0.2505, 0.2505, 0.2499]]}}, "notes_on_the_results": {"notes": ["Through its 6 O, each Mg shares edges with 10 to 12 Mg, 0 to 1 Co and 0 to 1 Mn, and corners with 4 to 6 Mg (Mg–O–Mg 177 to 180°), 0 to 2 Co and 0 to 2 Mn. Through its 6 O, Co shares edges with 12 Mg, and corners with 4 Mg and 2 Mn. Through its 6 O, Mn shares edges with 12 Mg, and corners with 4 Mg and 2 Co.", "The lowest calculated mixture of competing phases rests on the fitted energy of Co, with which that metal's compounds are usually off by 0.1 eV for each of its atoms, and seldom by over 0.3. Alloys and other metal-rich compounds of Co are left out in r²SCAN+U, and one of them might lower the mixture.", "The magnetic order is undecided, since the lowest states are too close to rank with confidence.", "Occupations of the d shells' natural orbitals, out of 1 for each spin, with U = 2.3 eV on Co and 1.7 eV on Mn: Co, majority 1.00 × 5 and minority 0.99 × 2, 0.15, 0.12, 0.05; Mn, majority 1.00 × 4, 0.99 and minority 0.11 × 2, 0.04 × 3.", "The electrons with a U may settle in several states, and this is the lowest that a search found in this cell. The orbitals with a U have less symmetry than the starting structure, and the atoms were free to follow.", "Whether the band gap is direct is left open, since the calculated cell is nearly 32 copies of a smaller one, whose bands it folds together."]}, "run_times": {"relaxation_and_ground_state": ["The learned potential PET-OMat, first guess at the structure, which DFT may not use (64 atoms): 10 s on 4 vCPUs (AMD EPYC).", "r²SCAN+U single point (64 atoms, 3×3×3 k-mesh, spin-polarised): 31 s on 16 vCPUs (AMD EPYC).", "r²SCAN+U search for the lowest filling of the orbitals, 2 runs (64 atoms, 4 k-points, spin-polarised, light settings): 8.7 to 16 min each on 16 vCPUs.", "r²SCAN+U search for the lowest filling of the orbitals (64 atoms, 4 k-points, spin-polarised, light settings): 2.4 min on 4 vCPUs (Intel Xeon).", "r²SCAN+U single point, 13 runs (spin-polarised): from 9 s (64 atoms, 12 k-points, light settings) to 91 s (128 atoms, 8 k-points, light settings) on 16 vCPUs, summing to 7.5 min.", "r²SCAN+U relaxation, 6 runs (spin-polarised): from 32 s (64 atoms, 3×3×3 k-mesh, 5 steps) to 3.2 min (128 atoms, 40 k-points, 4 steps) on 16 vCPUs, summing to 9.9 min.", "r²SCAN+U single point with band energies, 2 runs (64 atoms, 80 k-points, spin-polarised): 78 s (bands at 48 k-points) and 89 s (bands at 43 k-points) on 16 vCPUs (AMD EPYC).", "Together these used 12 vCPU-hours."]}}